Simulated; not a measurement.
{"what": "Decomposition of CH3CHCH2 in the gas", "formula": "C3H6", "about": "The first step by which one uncharged molecule falls into two, in the gas, which competes with atomic layer deposition. Routes of several steps, chains of radicals, reactions between molecules and those on surfaces weren't searched, and any of them can be far faster. The molecule is a precursor, a co-reactant or a possible by-product of a cycle that deposits a conductor, and may never have been made. Formulas show which atoms are joined, and no multiple bonds.", "method": {"program": "The DFT code, in Gaussian basis sets, with all electrons and scalar relativity (X2C), but for the values that are marked as in plane waves.", "search": "The learned potential OrbMol-v2 searched each species' shapes, conformers and spins. It also ranked the breaking of every bond outside a ring, and the usual eliminations, in which an atom or group moves through a ring of up to six to another that then leaves. It sought the saddles of up to six with low products. DFT followed the loss of each ligand from a metal, and what the potential found likeliest of the rest. Retro-ene steps, those that break two bonds of a ring, and most within one alkyl group weren't searched.", "structures": "The lowest few forms of each low spin, and the saddles, were relaxed in PBE0-D3(BJ), which also gave the harmonic vibrations. That used x2c-TZVPPall on C and H, and the energies' basis on other atoms.", "energies": "Single points on those structures, each with a search for lower electronic states, in x2c-TZVPPall (quadruple zeta from K on) with added diffuse functions, and with no counterpoise correction. Open shells are unrestricted, and so is a singlet where that lowers it. Each species has the spin that is lowest in ωB97M-V, which is the main method, and a saddle has the molecule's. ωB97M(2) is a double hybrid, which can fail badly for a partly filled d shell.", "CCSD(T)": "On restricted Hartree–Fock orbitals, in x2c-TZVPPall, plus MP2's change on going to x2c-QZVPPall with added diffuse functions. Hf to Hg instead have cc-pwCVTZ-PP and cc-pwCVQZ-PP, with core potentials. The valence is correlated, with any shells just under it. It isn't extrapolated to a complete basis.", "plane_waves": "Four functionals that are used on metals' surfaces are shown for comparison, and enter no rate. They are PAW single points on the same structures and spins, with 10 Å or more between periodic images, and cutoffs centred on 510 or 570 eV. RPBE has no dispersion, and optB88-vdW is close kin to rev-vdW-DF2, so their agreement shows little.", "thermal_terms": "An ideal gas of rigid rotors with unscaled harmonic vibrations, in one conformer. The entropy of modes under about 100 cm⁻¹ is damped by Grimme's formula. All the methods share these terms, and the spin–orbit shift.", "charges_and_bond_orders": "Intrinsic charges come from the DFT code's own form of intrinsic atomic orbitals, and bond orders are Wiberg–Mayer indices in similar orbitals.", "rates": "A channel with a saddle has transition-state theory's rate, with no tunnelling. One without is a rough ceiling, as no path was calculated: the equilibrium constant, times the rate at which its products would rejoin at every collision of hard spheres 5 Å across. That ceiling and kT/h cap every channel. A barrier to rejoining, a change of spin or the need to line up can make the real rate lower by powers of ten. Each is then slowed to 100 Pa of N2 by Lindemann and Hinshelwood's formula, with strong collisions and harmonic states. They're forward rates alone, and an error of 10 kJ/mol changes one 8-fold at 300 °C. The shared entropies' error can be tenfold too, and isn't in the spread."}, "check_against_measurements": "On 36 measured main-group bond enthalpies (nearly all to H, halogens or alkyls, and none of them to Ga or In), ωB97M-V is off by a mean of 10 kJ/mol (3.1%), and passes the marks that were set beforehand. Against 5 measured rates of silanes' and aluminium alkyls' eliminations at high pressure, the rates were off by a mean factor of 18.1 in ωB97M-V, 19.8 in PBE0-D3(BJ) and 86.0 in r²SCAN-D4. As free-energy barriers, in ωB97M-V, 8 differences between them of over 0.2 eV (0.68 on average) were 29% off, and 100% had the right sign. So ωB97M-V missed our pass mark (tenfold, with differences under 50% off and 85% right in sign). No transition metal's rate was checked, nor the slowing at low pressure.", "searched": {"starts_of_the_molecule": 24, "channels_ranked_by_the_learned_potential": 7, "saddles_sought": 2, "saddles_that_it_found": 2}, "doubts": ["A molecule with a ring or a multiple bond often falls apart fastest by a shift of hydrogen, a retro-ene step or its ring's opening, which the total lacks.", "Some of these results are doubtful; see the notes after them."], "channels": [{"reaction": "CH3CHCH2 → CH2CHCH2 + H", "how": "a covalent bond breaks", "products_less_the_molecule": {"enthalpy_at_298_K_kJ_per_mol": {"ωB97M-V": 364.5, "PBE0-D3(BJ)": 348.0, "r²SCAN-D4": 338.1, "ωB97M(2)": 368.3, "CCSD(T)": 364.9}, "agreement": "They agree on its sign, and span 30 kJ/mol, or 8% of ωB97M-V's.", "the_same_in_plane_waves": {"rev-vdW-DF2": 357.1, "r²SCAN+rVV10": 338.1, "optB88-vdW": 352.7, "RPBE": 336.1}, "PBE0-D3(BJ)_entropy_at_298_K_and_1_bar_J_per_mol_K": 108}, "ceiling_on_the_forward_rate_at_300_°C": {"log10_per_s_in_100_Pa_of_N2": {"ωB97M-V": -16.9, "PBE0-D3(BJ)": -15.4, "r²SCAN-D4": -14.5, "ωB97M(2)": -17.2, "CCSD(T)": -16.9}, "in_ωB97M-V": {"at_high_pressure": {"log10_per_s": -16.9, "Arrhenius_energy_kJ_per_mol": 367, "log10_of_the_prefactor_per_s": 16.6}, "log10_of_the_share_of_10_Pa_of_this_reactant_that_this_step_alone_would_split_at_equilibrium": -11.7}}}, {"reaction": "CH3CHCH2 → CH2CH + CH3", "how": "a covalent bond breaks", "products_less_the_molecule": {"enthalpy_at_298_K_kJ_per_mol": {"ωB97M-V": 426.4, "PBE0-D3(BJ)": 417.9, "r²SCAN-D4": 390.2, "ωB97M(2)": 430.4, "CCSD(T)": 419.6}, "agreement": "They agree on its sign, and span 40 kJ/mol, or 9% of ωB97M-V's.", "the_same_in_plane_waves": {"rev-vdW-DF2": 417.4, "r²SCAN+rVV10": 391.6, "optB88-vdW": 408.8, "RPBE": 387.6}, "PBE0-D3(BJ)_entropy_at_298_K_and_1_bar_J_per_mol_K": 164}, "ceiling_on_the_forward_rate_at_300_°C": {"log10_per_s_in_100_Pa_of_N2": {"ωB97M-V": -20.2, "PBE0-D3(BJ)": -19.4, "r²SCAN-D4": -17.1, "ωB97M(2)": -20.6, "CCSD(T)": -19.6}, "in_ωB97M-V": {"at_high_pressure": {"log10_per_s": -20.1, "Arrhenius_energy_kJ_per_mol": 427, "log10_of_the_prefactor_per_s": 18.8}, "log10_of_the_share_of_10_Pa_of_this_reactant_that_this_step_alone_would_split_at_equilibrium": -13.1}}}], "these_channels_together": {"conditions": "10 Pa of the vapour in 100 Pa of N2. In ωB97M-V at 300 °C the fastest is CH3CHCH2 → CH2CHCH2 + H, which has only a ceiling. It's for single molecules, with no oligomer counted.", "fastest_of_them_at_300_°C": "the same in every method", "log10_of_the_ceiling_on_the_forward_rate_per_s": {"100 °C": {"ωB97M-V": -34.7, "PBE0-D3(BJ)": -32.4, "r²SCAN-D4": -31.0, "ωB97M(2)": -35.3, "CCSD(T)": -34.8}, "200 °C": {"ωB97M-V": -23.9, "PBE0-D3(BJ)": -22.1, "r²SCAN-D4": -21.0, "ωB97M(2)": -24.3, "CCSD(T)": -24.0}, "300 °C": {"ωB97M-V": -16.9, "PBE0-D3(BJ)": -15.4, "r²SCAN-D4": -14.5, "ωB97M(2)": -17.2, "CCSD(T)": -16.9}, "400 °C": {"ωB97M-V": -11.9, "PBE0-D3(BJ)": -10.6, "r²SCAN-D4": -9.9, "ωB97M(2)": -12.2, "CCSD(T)": -11.9}}, "spread_across_methods_in_powers_of_ten": {"100 °C": 4.2, "200 °C": 3.3, "300 °C": 2.7, "400 °C": 2.3}, "°C_at_which_the_ceiling_on_the_forward_rate_reaches_0.01_per_s": {"ωB97M-V": 765, "PBE0-D3(BJ)": 720, "r²SCAN-D4": 695, "ωB97M(2)": 770, "CCSD(T)": 765}, "°C_at_which_CH3CHCH2 → CH2CHCH2 + H_alone_would_split_1%_of_10_Pa_of_its_reactant_at_equilibrium": {"ωB97M-V": "over 800", "PBE0-D3(BJ)": "over 800", "r²SCAN-D4": "over 800", "ωB97M(2)": "over 800", "CCSD(T)": "over 800"}}, "species": [{"species": "CH3CHCH2", "spin_in_ωB97M-V": "singlet", "in_PBE0-D3(BJ)": {"bond_lengths_Å": {"C–H": [1.08, 1.09], "C–C": [1.32, 1.49]}, "dipole_moment_D": 0.43, "highest_filled_level_eV": -7.38, "orbital_gap_eV": 7.32, "zero_point_energy_kJ_per_mol": 209.3, "entropy_at_298_K_J_per_mol_K": 264, "atoms_Å": "C 0.000 0.000 0.000; H 0.525 0.502 0.806; H -0.525 0.626 -0.711; C 0.003 -1.321 -0.107; H -0.538 -1.779 -0.932; C 0.697 -2.253 0.824; H 1.432 -2.864 0.292; H 1.212 -1.713 1.619; H -0.012 -2.948 1.284"}}, {"species": "CH2CHCH2", "spin_in_ωB97M-V": "doublet", "in_PBE0-D3(BJ)": {"bond_lengths_Å": {"C–H": [1.08, 1.09], "C–C": [1.38]}, "atoms_Å": "C 0.000 0.000 0.000; H -0.491 -0.915 0.302; H 0.839 0.341 0.595; C -0.421 0.713 -1.101; H -1.267 0.323 -1.661; C 0.154 1.884 -1.545; H -0.220 2.401 -2.418; H 1.000 2.319 -1.027"}}, {"species": "H", "spin_in_ωB97M-V": "doublet"}, {"species": "CH3", "spin_in_ωB97M-V": "doublet", "in_PBE0-D3(BJ)": {"bond_lengths_Å": {"C–H": [1.08]}, "atoms_Å": "C 0.000 0.000 0.000; H 0.208 0.568 0.894; H -0.318 -1.029 0.076; H 0.110 0.460 -0.970"}}, {"species": "CH2CH", "spin_in_ωB97M-V": "doublet", "in_PBE0-D3(BJ)": {"bond_lengths_Å": {"C–H": [1.08, 1.09], "C–C": [1.3]}, "atoms_Å": "C 0.000 0.000 0.000; H -0.295 -0.406 0.955; C 0.693 -0.365 -1.039; H 0.829 0.285 -1.900; H 1.172 -1.344 -1.094"}}], "relaxed_again_in_plane_waves": {"method": "From the same search, relaxed in rev-vdW-DF2 with the spin held, and with vibrations by finite differences. Its entropy is harmonic, at 1 bar, with softer modes raised to 50 cm⁻¹.", "species": [{"species": "CH3CHCH2", "in_rev-vdW-DF2": {"spin": "singlet", "entropy_at_298_K_J_per_mol_K": 266, "wavenumbers_cm⁻¹_(imaginary_as_negative)": "201 417 571 899 910 919 990 1032 1158 1288 1359 1402 1428 1444 1659 2931 2976 3012 3036 3043 3128"}}]}, "notes_on_the_results": {"doubts": ["The DFT code warned of CH2CHCH2 in CCSD(T) (reference not lowest), so that method's value is less sure."]}, "run_times": ["search over shapes, conformers and spins, with the learned potential OrbMol-v2, 4 runs (4 to 9 atoms): 16 to 42 s each on 4 vCPUs (AMD EPYC, Intel Xeon).", "rev-vdW-DF2 relaxations and vibrations in plane waves, in the DFT code (9 atoms): 330 s on 8 vCPUs (AMD EPYC).", "single points in four functionals in plane waves, in the DFT code, 6 runs (1 to 9 atoms): 64 to 85 s each on 8 vCPUs (AMD EPYC).", "PBE0-D3(BJ) relaxations and vibrations, in the DFT code, 5 runs (1 to 9 atoms): 3 to 36 s each on 4 vCPUs (AMD EPYC).", "single points in four functionals, with PBE0's charges and bond orders, in the DFT code, 5 runs (1 to 9 atoms): 4 to 21 s each on 4 vCPUs (AMD EPYC).", "survey of the ways to fall apart, with the learned potential OrbMol-v2 (9 atoms): 22 s on 4 vCPUs (AMD EPYC).", "CCSD(T) in a triple-zeta basis, and MP2 in a quadruple-zeta one, in the DFT code, 3 runs (8 to 9 atoms): 7 to 22 s each on 8 vCPUs (AMD EPYC).", "CCSD(T) in a triple-zeta basis, and MP2 in a quadruple-zeta one, in the DFT code, 3 runs (1 to 5 atoms): 2 to 9 s each on 4 vCPUs (AMD EPYC).", "search for a saddle point, with the learned potential OrbMol-v2, 2 runs (9 atoms): 78 to 92 s each on 4 vCPUs (AMD EPYC)."]}